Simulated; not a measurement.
{"formula": "Sc3InC", "space_group": "Pm-3m", "property": "surface energy and work function", "of": {"face": "(1 1 1)", "termination": "half a plane of C, with Sc3In at 1.31 Å beneath it as cut"}, "method": {"name": "r²SCAN on a slab", "program": "dft", "known_error": "In our r²SCAN tests, work functions were 0.2 eV too low on average and up to 0.7 (37 faces of 16 crystals), and five elements' mean surface energies within 21% of measurement; compounds' are untested."}, "notes": ["The surface stress is rough: in our test on one face of a metal, it went from 0.8 to 1.9 N/m with the mesh and the thickness.", "The cut leaves half of one plane on each side, and a face that ends in a whole plane can have very different values.", "The cut breaks 16.8 Sc–In (3.21 Å), 16.8 Sc–Sc (3.21 Å) and 8.4 Sc–C (2.27 Å) bonds per nm², for the two new faces together.", "The slab is bare and stoichiometric. A learned potential (PET-OMat) chose its cut and starting positions, from which r²SCAN relaxed it. A reconstruction may have been missed, and no other thickness was tried."], "values": {"surface_energy_J_per_m2": 2.13, "work_function_eV": 4.31, "tensile_surface_stress_averaged_over_directions_N_per_m": -0.2, "outer_atoms_move_out_from_slab_middle_A": {"C": -0.33}}, "structure": {"cell": {"a": 4.543}, "sites": [["Sc", "3c", 0, 0.5, 0.5], ["In", "1a", 0, 0, 0], ["C", "1b", 0.5, 0.5, 0.5]], "relaxed_in": "r²SCAN", "starting_structure": "a calculated one from the Materials Project", "slab": {"atoms": 60, "thickness_A": 15.7, "surface_cell": {"a": 6.42, "b": 11.13, "gamma": 90.0}}}, "ground_state": {"method": "r²SCAN", "program": "dft", "energy_above_hull_meV_per_atom": 0, "magnetic_order": "none"}, "notes_on_the_results": {"notes": ["Another cut of this face gives 2.22 J/m², as the mean of its two sides."]}, "run_times": {"this_property": ["The learned potential PET-OMat, first guess at the structure, which DFT may not use (5 atoms): 7 s on 4 vCPUs (Intel Xeon).", "The learned potential PET-OMat, screening and relaxations of candidate slabs, 3 runs (at most 112 atoms): from 39 s (1 face) to 1.8 min (7 faces) on 16 vCPUs (AMD EPYC), summing to 3.2 min.", "r²SCAN relaxation in a fixed cell, 5 runs (cell with vacuum): from 12 s (15 atoms, 64 k-points, 4 steps) to 88 s (60 atoms, 24 k-points, 5 steps) on 16 vCPUs (AMD EPYC), summing to 4.0 min.", "r²SCAN single point, 4 runs: from 16 s (5 atoms, 2,160 k-points) to 45 s (15 atoms, 144 k-points, cell with vacuum) on 4 vCPUs (AMD EPYC), summing to 2.2 min.", "r²SCAN single point, 5 runs: from 28 s (30 atoms, 81 k-points, cell with vacuum) to 67 s (60 atoms, 45 k-points, cell with vacuum) on 16 vCPUs (AMD EPYC), summing to 4.1 min.", "Together these used 3.2 vCPU-hours.", "These runs were for 5 cuts of its faces together."]}}